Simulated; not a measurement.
{"formula": "Y2Rh3CuGa4", "space_group": "P-4m2", "property": "plasma frequency and Fermi velocity", "method": {"name": "r²SCAN", "program": "The DFT code and BoltzTraP2 26.3.1", "known_error": "In our tests on 28 metals, its plasma frequencies missed the measured ones by 13% in the median and were mostly too high, most of all in the magnets Fe and FeSn, at 1.7 and 2.6 times the measured."}, "notes": ["BoltzTraP2 interpolated the bands from 1887 irreducible k-points. The sums over the Fermi surface are at 300 K, without spin–orbit coupling. The plasma frequency is Drude's, unscreened. All electrons are taken to have one mean free path λ, which isn't calculated. Correlations that make electrons heavier are left out."], "structure": {"cell": {"a": 3.991, "c": 10.96}, "sites": [["Y", "2g", 0, 0.5, 0.2562], ["Rh", "1a", 0, 0, 0], ["Rh", "2g", 0, 0.5, 0.6405], ["Cu", "1b", 0.5, 0.5, 0], ["Ga", "1c", 0.5, 0.5, 0.5], ["Ga", "1d", 0, 0, 0.5], ["Ga", "2g", 0, 0.5, 0.8678]], "relaxed_in": "r²SCAN", "starting_structure": "a calculated one from the Alexandria database"}, "values": {"plasma_frequency_eV": 4.36, "rms_fermi_velocity_1e5_m_per_s": 4.65, "resistivity_times_mean_free_path_1e-16_ohm_m2": 12.8, "lowest_plasma_frequency_eV": 3.06, "highest_plasma_frequency_eV": 4.88, "resistivity_times_mean_free_path_along_best_axis_1e-16_ohm_m2": 10.2, "resistivity_times_mean_free_path_along_worst_axis_1e-16_ohm_m2": 25.3}, "ground_state": {"method": "r²SCAN", "program": "dft", "energy_above_hull_meV_per_atom": 62, "magnetic_order": "none"}, "notes_on_the_results": {"notes": ["The plasma frequency is 4.88 eV in the ab plane and 3.06 along c, with a root mean square of 4.36. On their own k-mesh, these sums have 0.59 states per eV and atom at the Fermi level.", "The resistivity times λ is 10.2 × 10⁻¹⁶ Ω m² in the ab plane and 25.3 along c, with a harmonic mean of 12.8."]}, "run_times": {"this_property": ["r²SCAN single point with band energies (10 atoms, 256 k-points, bands at 50 k-points): 15 s on 4 vCPUs (AMD EPYC).", "r²SCAN single point with band energies, 9 runs (10 atoms, 256 k-points): from 11 s (bands at 288 k-points) to 46 s (bands at 767 k-points) on 16 vCPUs, summing to 4.7 min.", "BoltzTraP2, band interpolation and Boltzmann transport, 5 runs (10 atoms): from 8 s (9 bands, 50 irreducible k-points) to 25 s (10 bands, 1,887 irreducible k-points) on 4 vCPUs (Intel Xeon), summing to 61 s.", "Together these used 81 vCPU-minutes."]}}